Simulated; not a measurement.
{"material": "amorphous Al₀.₅Hf₀.₅O₁.₂₇N₀.₃₂ on Si", "family": "amorphous insulators on silicon, germanium and other cubic channels", "design": {"channel": "Si", "host": "Hf", "guest": "Al", "share": 0.5, "nitrogen": 0.2}, "what": "one periodic stack of amorphous Al₀.₅Hf₀.₅O₁.₂₇N₀.₃₂ and Si(001), with two interfaces", "formula": "Al24Hf24N18O73Si88", "method": "A stack is periodic, with two abrupt interfaces on Si(001), and has no native oxide, interlayer, hydrogen or fixed charge. The insulator has just enough extra anions to take the electrons of the faces' cut bonds. The insulator was melted and quenched between the faces by the learned potential PET-MAD, with every mass set to 25 u, under restraints that keep the channel whole, its back bonds free of anions, the anions apart and the film unpolarised. Then r²SCAN relaxed it for up to about eight steps at one k-point, with the channel's inner planes held, and lined up the two sides by the potentials at their atoms. The insulator's edges are medians over 6 cells of the glass alone, which PET-MAD quenched and r²SCAN relaxed. They are from PBE0 with 1/ε∞ of exact exchange, in one snapshot of PET-MAD's zero-point and 300 K vibrations. The channel's edges are HSE06's at r²SCAN's lattice, with the valence edge raised as spin–orbit coupling raises r²SCAN's. The code is our DFT code, but for the channel's lattice and spin–orbit shift and the glass's ε∞, which are VASP's.", "check_against_measurements": {"summary": "This method failed its check, against internal photoemission from one group on 12 channels and photoemission from seven groups on silicon. Between channels, a change in the insulator's conduction edge over the channel's valence edge was 0.68 eV off (root mean square), where 0.5 was allowed and predicting no change gives 0.70. A change of insulator was 0.69 eV off for electrons, against 0.64, and 0.87 for holes, against 0.92. Without silica, both were about twice as far off as predicting no change. Against internal photoemission, the conduction edges of insulators other than silica lay 0.5 eV too low on silicon, on average, and 0.5 eV too high on germanium. Barriers for holes were 0.7 eV too high on average, and Al₂O₃'s and HfO₂'s on silicon 0.9 to 2.3 eV too high. Nine of the alloy channels weren't compared, SiGe among them. The channel's gap, which the barrier for electrons subtracts, is unchecked, as are the density, the permittivity and the bonds.", "properties": {}}, "caveats": ["The potential feels no long-range field, and it sets where the ions near the interface end up, and so the interface's dipole. Melting eight pairs again in r²SCAN moved their mean barriers by up to 0.7 eV, and the standard errors leave that out.", "A stack has a gap if r²SCAN gives it over 0.3 eV at its one k-point. The others are averaged in, and the mean is unsound if they are the majority.", "By our own rule, a cell is partly crystallised if its cations' strongest Bragg peak is over half a perfect crystal's. Glassy ones have 0.15 to 0.4 of it, and some lie between.", "The hybrid's gaps of these glasses can miss those of real films by about 2 eV either way. Silica's is 9.9 eV against a measured 8.9 (Afanas'ev and Stesmans, 2000)."], "against_photoemission": "This very pair wasn't compared. In the check's Al₂Hf₂O₇ on Si, the insulator's conduction edge over the channel's valence edge is 0.76 eV below one group's measured value, and the barrier for holes is 1.77 eV above one group's measured value. Nitrogen moves the valence edge, and this design may miss by another amount.", "this_stack": {"electron_barrier_ev": 1.085, "hole_barrier_ev": 3.311, "r2scan_gap_at_one_k_point_ev": 0.877}, "mean_of_all_stacks": {"electron_barrier_ev": 1.134, "hole_barrier_ev": 3.261, "percent_with_a_gap": 80.0}, "partly_crystallised": false, "strongest_bragg_peak_of_the_cations": 0.267, "mean_atom_of_the_channel_faces": {"bonds_to_insulator_anions": 2.0, "bonds_to_insulator_cations": 0.0, "bonds_along_the_face": 0.0, "share_with_under_four_bonds": 0.0}, "largest_force_left_ev_angstrom": 0.111, "quench_ps": 13.8, "structure_from_learned_potential": {"lattice_angstrom": [[10.88, 0.0, 0.0], [0.0, 10.88, 0.0], [0.0, 0.0, 30.032]], "sites_fractional": [["Si", 0.0246, 0.9961, 0.4566], ["Si", 0.2093, 0.2242, 0.4607], ["Si", 0.9716, 0.4923, 0.4629], ["Si", 0.294, 0.7549, 0.4553], ["Si", 0.4661, 0.9847, 0.4491], ["Si", 0.7847, 0.2665, 0.4526], ["Si", 0.5348, 0.4864, 0.4508], ["Si", 0.7202, 0.708, 0.4592], ["Si", 0.1173, 0.3801, 0.415], ["Si", 0.3543, 0.125, 0.4075], ["Si", 0.1394, 0.8626, 0.4105], ["Si", 0.3879, 0.6095, 0.409], ["Si", 0.6411, 0.3604, 0.403], ["Si", 0.8837, 0.1124, 0.411], ["Si", 0.6235, 0.8706, 0.4125], ["Si", 0.8705, 0.6219, 0.4106], ["Si", 0.0011, 0.2502, 0.3651], ["Si", 0.2429, 0.996, 0.3611], ["Si", 0.0, 0.748, 0.3653], ["Si", 0.2477, 0.4956, 0.3654], ["Si", 0.495, 0.2443, 0.3631], ["Si", 0.7495, 0.9957, 0.3651], ["Si", 0.5028, 0.747, 0.3637], ["Si", 0.7528, 0.5016, 0.3611], ["Si", 0.125, 0.125, 0.317], ["Si", 0.375, 0.375, 0.317], ["Si", 0.125, 0.625, 0.317], ["Si", 0.375, 0.875, 0.317], ["Si", 0.625, 0.125, 0.317], ["Si", 0.875, 0.375, 0.317], ["Si", 0.625, 0.625, 0.317], ["Si", 0.875, 0.875, 0.317], ["Si", 0.0, 0.0, 0.2717], ["Si", 0.25, 0.25, 0.2717], ["Si", 0.0, 0.5, 0.2717], ["Si", 0.25, 0.75, 0.2717], ["Si", 0.5, 0.0, 0.2717], ["Si", 0.75, 0.25, 0.2717], ["Si", 0.5, 0.5, 0.2717], ["Si", 0.75, 0.75, 0.2717], ["Si", 0.125, 0.375, 0.2264], ["Si", 0.375, 0.125, 0.2264], ["Si", 0.125, 0.875, 0.2264], ["Si", 0.375, 0.625, 0.2264], ["Si", 0.625, 0.375, 0.2264], ["Si", 0.875, 0.125, 0.2264], ["Si", 0.625, 0.875, 0.2264], ["Si", 0.875, 0.625, 0.2264], ["Si", 0.0, 0.25, 0.1811], ["Si", 0.25, 0.0, 0.1811], ["Si", 0.0, 0.75, 0.1811], ["Si", 0.25, 0.5, 0.1811], ["Si", 0.5, 0.25, 0.1811], ["Si", 0.75, 0.0, 0.1811], ["Si", 0.5, 0.75, 0.1811], ["Si", 0.75, 0.5, 0.1811], ["Si", 0.125, 0.125, 0.1358], ["Si", 0.375, 0.375, 0.1358], ["Si", 0.125, 0.625, 0.1358], ["Si", 0.375, 0.875, 0.1358], ["Si", 0.625, 0.125, 0.1358], ["Si", 0.875, 0.375, 0.1358], ["Si", 0.625, 0.625, 0.1358], ["Si", 0.875, 0.875, 0.1358], ["Si", 0.9974, 0.9991, 0.0908], ["Si", 0.2578, 0.2512, 0.0906], ["Si", 0.9943, 0.5004, 0.0892], ["Si", 0.2562, 0.7473, 0.0943], ["Si", 0.5012, 0.0068, 0.0889], ["Si", 0.7566, 0.2478, 0.0893], ["Si", 0.5008, 0.5019, 0.0876], ["Si", 0.747, 0.7554, 0.0879], ["Si", 0.1334, 0.3786, 0.0473], ["Si", 0.3897, 0.1417, 0.0413], ["Si", 0.1328, 0.8712, 0.0524], ["Si", 0.3813, 0.6461, 0.0437], ["Si", 0.6346, 0.3745, 0.0441], ["Si", 0.8862, 0.1277, 0.0417], ["Si", 0.628, 0.8916, 0.0405], ["Si", 0.8698, 0.6281, 0.0419], ["Si", 0.0552, 0.2183, 0.002], ["Si", 0.2516, 0.0046, 0.0096], ["Si", 0.0353, 0.7295, 0.0051], ["Si", 0.2378, 0.5288, 0.0044], ["Si", 0.5425, 0.2491, 0.9888], ["Si", 0.7428, 0.031, 0.9937], ["Si", 0.463, 0.8147, 0.9968], ["Si", 0.7223, 0.5191, 0.9959], ["O", 0.9975, 0.8171, 0.9651], ["Hf", 0.2694, 0.5494, 0.7068], ["N", 0.4658, 0.4294, 0.8476], ["O", 0.7649, 0.6524, 0.8235], ["O", 0.0335, 0.2909, 0.9553], ["O", 0.1137, 0.0158, 0.5757], ["O", 0.8125, 0.2434, 0.6077], ["Al", 0.1445, 0.6073, 0.5358], ["O", 0.1443, 0.999, 0.8155], ["O", 0.9952, 0.0874, 0.653], ["Hf", 0.1102, 0.3096, 0.8974], ["Hf", 0.8553, 0.0905, 0.8616], ["Al", 0.5558, 0.2273, 0.5047], ["O", 0.9668, 0.24, 0.8639], ["O", 0.4783, 0.9261, 0.7042], ["N", 0.744, 0.5408, 0.5821], ["Al", 0.0524, 0.8746, 0.5545], ["O", 0.8793, 0.3729, 0.4703], ["O", 0.8018, 0.9838, 0.947], ["N", 0.7276, 0.4171, 0.856], ["Hf", 0.5886, 0.2889, 0.8747], ["Al", 0.2714, 0.035, 0.5941], ["Al", 0.4619, 0.2718, 0.6052], ["Hf", 0.1918, 0.2455, 0.6608], ["O", 0.7691, 0.7419, 0.9281], ["O", 0.079, 0.9426, 0.7248], ["O", 0.1693, 0.8154, 0.8911], ["Hf", 0.3074, 0.0815, 0.8397], ["O", 0.8172, 0.2269, 0.805], ["Al", 0.9406, 0.7169, 0.6299], ["O", 0.1084, 0.6079, 0.7326], ["O", 0.4224, 0.6347, 0.7246], ["O", 0.2097, 0.4574, 0.8802], ["N", 0.3031, 0.2082, 0.6033], ["O", 0.7138, 0.2222, 0.4969], ["O", 0.5807, 0.6811, 0.6638], ["Hf", 0.6107, 0.5472, 0.8217], ["Al", 0.6298, 0.7713, 0.9026], ["Hf", 0.6718, 0.8477, 0.68], ["N", 0.9128, 0.7967, 0.5769], ["Al", 0.8892, 0.8531, 0.9263], ["Hf", 0.4707, 0.5084, 0.93], ["Al", 0.5755, 0.5846, 0.7155], ["O", 0.6573, 0.9368, 0.5467], ["O", 0.4505, 0.6814, 0.8125], ["O", 0.8029, 0.7074, 0.6605], ["O", 0.9537, 0.129, 0.7421], ["Al", 0.2076, 0.318, 0.564], ["N", 0.4235, 0.9557, 0.8691], ["Al", 0.0887, 0.7795, 0.7259], ["Hf", 0.6932, 0.1093, 0.5923], ["O", 0.1065, 0.2817, 0.7234], ["Al", 0.948, 0.0071, 0.6995], ["N", 0.1458, 0.6505, 0.8278], ["N", 0.5277, 0.3229, 0.9374], ["N", 0.6246, 0.5928, 0.4792], ["O", 0.5687, 0.4682, 0.7622], ["O", 0.8601, 0.046, 0.5669], ["Al", 0.9836, 0.1243, 0.5961], ["Hf", 0.3423, 0.8391, 0.9114], ["Al", 0.8803, 0.3649, 0.8347], ["O", 0.2905, 0.3933, 0.6762], ["N", 0.964, 0.7593, 0.7784], ["O", 0.2865, 0.6306, 0.642], ["O", 0.5026, 0.0875, 0.4861], ["N", 0.6082, 0.9943, 0.7814], ["Hf", 0.7736, 0.8146, 0.7878], ["O", 0.602, 0.614, 0.8888], ["Al", 0.2001, 0.7634, 0.6284], ["O", 0.2657, 0.9091, 0.6373], ["O", 0.3203, 0.4683, 0.9652], ["O", 0.5529, 0.207, 0.5624], ["Hf", 0.7626, 0.0925, 0.7602], ["N", 0.2667, 0.1041, 0.6983], ["Al", 0.5751, 0.9971, 0.8434], ["O", 0.8533, 0.9812, 0.8085], ["O", 0.2649, 0.8032, 0.7245], ["Hf", 0.4909, 0.8479, 0.5388], ["Hf", 0.1525, 0.1088, 0.752], ["Al", 0.8743, 0.6387, 0.5501], ["O", 0.5153, 0.2225, 0.7366], ["O", 0.1302, 0.6212, 0.9779], ["O", 0.9556, 0.7122, 0.8839], ["O", 0.2331, 0.4899, 0.565], ["O", 0.9774, 0.5745, 0.605], ["O", 0.1485, 0.103, 0.9885], ["Hf", 0.0538, 0.8446, 0.8362], ["Hf", 0.4248, 0.3268, 0.7852], ["O", 0.1147, 0.1096, 0.4725], ["Hf", 0.9156, 0.3974, 0.6103], ["O", 0.2714, 0.2156, 0.7902], ["O", 0.2267, 0.6744, 0.4929], ["O", 0.9554, 0.9485, 0.8832], ["O", 0.5837, 0.5633, 0.9782], ["Al", 0.8165, 0.8968, 0.5403], ["O", 0.6709, 0.977, 0.6368], ["N", 0.8023, 0.9341, 0.7198], ["O", 0.36, 0.9838, 0.7744], ["O", 0.8013, 0.49, 0.9511], ["O", 0.0659, 0.7635, 0.664], ["N", 0.0648, 0.2842, 0.5975], ["O", 0.9731, 0.4752, 0.8785], ["O", 0.7853, 0.7502, 0.5076], ["O", 0.6657, 0.8618, 0.8553], ["O", 0.6744, 0.1139, 0.8723], ["Al", 0.6208, 0.3021, 0.693], ["O", 0.4666, 0.4336, 0.5938], ["O", 0.6484, 0.4664, 0.6805], ["O", 0.1572, 0.7511, 0.5715], ["O", 0.9486, 0.4459, 0.7856], ["O", 0.5704, 0.2271, 0.6456], ["O", 0.3031, 0.467, 0.773], ["O", 0.5123, 0.7872, 0.9435], ["O", 0.7562, 0.2437, 0.7172], ["Al", 0.3067, 0.9424, 0.692], ["O", 0.339, 0.6458, 0.8983], ["Hf", 0.5824, 0.5296, 0.5446], ["O", 0.2265, 0.1774, 0.8871], ["Al", 0.697, 0.5881, 0.6393], ["Al", 0.3622, 0.5616, 0.5938], ["Hf", 0.929, 0.3211, 0.7315], ["O", 0.2449, 0.277, 0.5095], ["N", 0.3383, 0.9044, 0.9771], ["Al", 0.028, 0.5986, 0.7854], ["Hf", 0.436, 0.7993, 0.7601], ["O", 0.4765, 0.1869, 0.8311], ["N", 0.9927, 0.5592, 0.5143], ["O", 0.6387, 0.1344, 0.9804], ["Hf", 0.3163, 0.5597, 0.8329], ["O", 0.9231, 0.408, 0.6753], ["O", 0.6299, 0.7326, 0.7474], ["O", 0.977, 0.9219, 0.5027], ["N", 0.4009, 0.8589, 0.4768], ["Al", 0.4832, 0.0589, 0.7449], ["N", 0.4681, 0.6678, 0.5632], ["Hf", 0.8141, 0.5762, 0.8931], ["O", 0.392, 0.9639, 0.5682], ["O", 0.5099, 0.3898, 0.4963], ["Hf", 0.1173, 0.6229, 0.8956]]}, "structure_after_r2scan": {"lattice_angstrom": [[10.88, 0.0, 0.0], [0.0, 10.88, 0.0], [0.0, 0.0, 30.032]], "sites_fractional": [["Si", 0.0236, 0.9949, 0.4547], ["Si", 0.206, 0.2242, 0.4586], ["Si", 0.9648, 0.4912, 0.4606], ["Si", 0.2879, 0.7516, 0.4528], ["Si", 0.4616, 0.9828, 0.4468], ["Si", 0.7806, 0.2643, 0.4507], ["Si", 0.5318, 0.4853, 0.4482], ["Si", 0.7128, 0.7091, 0.4576], ["Si", 0.1144, 0.3804, 0.4144], ["Si", 0.3512, 0.1255, 0.4065], ["Si", 0.1364, 0.8612, 0.4092], ["Si", 0.3844, 0.6068, 0.4078], ["Si", 0.6397, 0.3594, 0.4013], ["Si", 0.8814, 0.1103, 0.4104], ["Si", 0.6207, 0.8711, 0.4118], ["Si", 0.8648, 0.6232, 0.41], ["Si", 0.9995, 0.2489, 0.3647], ["Si", 0.2412, 0.995, 0.3604], ["Si", 0.9975, 0.7468, 0.3644], ["Si", 0.2455, 0.4939, 0.3642], ["Si", 0.4931, 0.2428, 0.3623], ["Si", 0.748, 0.9946, 0.3643], ["Si", 0.5009, 0.7455, 0.3632], ["Si", 0.7517, 0.5011, 0.3601], ["Si", 0.125, 0.125, 0.317], ["Si", 0.375, 0.375, 0.317], ["Si", 0.125, 0.625, 0.317], ["Si", 0.375, 0.875, 0.317], ["Si", 0.625, 0.125, 0.317], ["Si", 0.875, 0.375, 0.317], ["Si", 0.625, 0.625, 0.317], ["Si", 0.875, 0.875, 0.317], ["Si", 0.0, 0.0, 0.2717], ["Si", 0.25, 0.25, 0.2717], ["Si", 0.0, 0.5, 0.2717], ["Si", 0.25, 0.75, 0.2717], ["Si", 0.5, 0.0, 0.2717], ["Si", 0.75, 0.25, 0.2717], ["Si", 0.5, 0.5, 0.2717], ["Si", 0.75, 0.75, 0.2717], ["Si", 0.125, 0.375, 0.2264], ["Si", 0.375, 0.125, 0.2264], ["Si", 0.125, 0.875, 0.2264], ["Si", 0.375, 0.625, 0.2264], ["Si", 0.625, 0.375, 0.2264], ["Si", 0.875, 0.125, 0.2264], ["Si", 0.625, 0.875, 0.2264], ["Si", 0.875, 0.625, 0.2264], ["Si", 0.0, 0.25, 0.1811], ["Si", 0.25, 0.0, 0.1811], ["Si", 0.0, 0.75, 0.1811], ["Si", 0.25, 0.5, 0.1811], ["Si", 0.5, 0.25, 0.1811], ["Si", 0.75, 0.0, 0.1811], ["Si", 0.5, 0.75, 0.1811], ["Si", 0.75, 0.5, 0.1811], ["Si", 0.125, 0.125, 0.1358], ["Si", 0.375, 0.375, 0.1358], ["Si", 0.125, 0.625, 0.1358], ["Si", 0.375, 0.875, 0.1358], ["Si", 0.625, 0.125, 0.1358], ["Si", 0.875, 0.375, 0.1358], ["Si", 0.625, 0.625, 0.1358], ["Si", 0.875, 0.875, 0.1358], ["Si", 0.9943, 0.0015, 0.091], ["Si", 0.2558, 0.2534, 0.09], ["Si", 0.992, 0.5003, 0.0891], ["Si", 0.2543, 0.7494, 0.0947], ["Si", 0.5011, 0.0077, 0.0881], ["Si", 0.7549, 0.2472, 0.0887], ["Si", 0.4988, 0.5028, 0.088], ["Si", 0.7451, 0.7561, 0.0875], ["Si", 0.128, 0.378, 0.046], ["Si", 0.3863, 0.1413, 0.0409], ["Si", 0.131, 0.8752, 0.0539], ["Si", 0.3781, 0.6469, 0.0439], ["Si", 0.6272, 0.371, 0.0442], ["Si", 0.8824, 0.1259, 0.0396], ["Si", 0.6249, 0.8904, 0.038], ["Si", 0.8649, 0.6261, 0.0419], ["Si", 0.0504, 0.2179, 0.0], ["Si", 0.246, 0.0068, 0.0093], ["Si", 0.0261, 0.739, 0.0082], ["Si", 0.2298, 0.5345, 0.0057], ["Si", 0.5355, 0.2476, 0.9882], ["Si", 0.7375, 0.0318, 0.9903], ["Si", 0.4543, 0.8146, 0.9961], ["Si", 0.7152, 0.5143, 0.997], ["O", 0.9813, 0.8341, 0.971], ["Hf", 0.2525, 0.5541, 0.7055], ["N", 0.4423, 0.4287, 0.8451], ["O", 0.7473, 0.6557, 0.8248], ["O", 0.0211, 0.2858, 0.9524], ["O", 0.0963, 0.0176, 0.576], ["O", 0.8007, 0.2395, 0.6017], ["Al", 0.1347, 0.608, 0.5332], ["O", 0.1287, 0.9933, 0.8113], ["O", 0.9636, 0.0829, 0.6511], ["Hf", 0.0663, 0.3069, 0.8912], ["Hf", 0.8214, 0.0561, 0.8742], ["Al", 0.5487, 0.226, 0.5016], ["O", 0.9148, 0.2113, 0.8635], ["O", 0.4627, 0.9248, 0.7017], ["N", 0.7297, 0.5403, 0.5803], ["Al", 0.0388, 0.8763, 0.5533], ["O", 0.8746, 0.3707, 0.4688], ["O", 0.7954, 0.9844, 0.9409], ["N", 0.6974, 0.4123, 0.8534], ["Hf", 0.5612, 0.2895, 0.8732], ["Al", 0.2544, 0.0355, 0.5932], ["Al", 0.4477, 0.2697, 0.6012], ["Hf", 0.1749, 0.2498, 0.6579], ["O", 0.7525, 0.7312, 0.9287], ["O", 0.06, 0.9397, 0.7208], ["O", 0.1563, 0.8162, 0.8932], ["Hf", 0.2853, 0.0853, 0.835], ["O", 0.7913, 0.2576, 0.7881], ["Al", 0.9265, 0.7143, 0.6283], ["O", 0.0923, 0.61, 0.7326], ["O", 0.4077, 0.6354, 0.7227], ["O", 0.1802, 0.4558, 0.8807], ["N", 0.2886, 0.2093, 0.601], ["O", 0.7065, 0.2206, 0.4945], ["O", 0.5673, 0.6768, 0.6628], ["Hf", 0.5925, 0.5487, 0.8204], ["Al", 0.6173, 0.766, 0.9026], ["Hf", 0.6571, 0.8435, 0.6789], ["N", 0.9, 0.7961, 0.5758], ["Al", 0.8848, 0.8216, 0.9268], ["Hf", 0.4612, 0.5124, 0.932], ["Al", 0.5591, 0.581, 0.7143], ["O", 0.6402, 0.9333, 0.5467], ["O", 0.4278, 0.682, 0.8111], ["O", 0.7887, 0.7046, 0.6587], ["O", 0.9326, 0.1226, 0.7416], ["Al", 0.193, 0.318, 0.5618], ["N", 0.3997, 0.961, 0.8664], ["Al", 0.0735, 0.7783, 0.7236], ["Hf", 0.6769, 0.1048, 0.59], ["O", 0.0805, 0.2773, 0.7189], ["Al", 0.924, 0.0045, 0.6983], ["N", 0.1265, 0.6509, 0.8295], ["N", 0.5116, 0.3261, 0.9376], ["N", 0.6169, 0.5937, 0.4773], ["O", 0.5493, 0.4677, 0.761], ["O", 0.8434, 0.0421, 0.5636], ["Al", 0.961, 0.1255, 0.5949], ["Hf", 0.3313, 0.8439, 0.9108], ["Al", 0.8473, 0.3559, 0.83], ["O", 0.2735, 0.3957, 0.6766], ["N", 0.9496, 0.7613, 0.7785], ["O", 0.2737, 0.6296, 0.6399], ["O", 0.4982, 0.0836, 0.4845], ["N", 0.5849, 0.9873, 0.7801], ["Hf", 0.7618, 0.8186, 0.7874], ["O", 0.5849, 0.6109, 0.8879], ["Al", 0.187, 0.7618, 0.6261], ["O", 0.2524, 0.9064, 0.6357], ["O", 0.3016, 0.4832, 0.9622], ["O", 0.5405, 0.2054, 0.5591], ["Hf", 0.7409, 0.0941, 0.7602], ["N", 0.244, 0.1031, 0.6935], ["Al", 0.5528, 0.996, 0.8419], ["O", 0.821, 0.9921, 0.811], ["O", 0.2486, 0.8005, 0.7231], ["Hf", 0.4736, 0.8478, 0.5369], ["Hf", 0.1318, 0.108, 0.7474], ["Al", 0.8652, 0.6367, 0.5485], ["O", 0.5, 0.2194, 0.7334], ["O", 0.1231, 0.6328, 0.9802], ["O", 0.9516, 0.6723, 0.9016], ["O", 0.2197, 0.4899, 0.5635], ["O", 0.9623, 0.5732, 0.6024], ["O", 0.1446, 0.1037, 0.9863], ["Hf", 0.0526, 0.8377, 0.8333], ["Hf", 0.4055, 0.3279, 0.7818], ["O", 0.1138, 0.1081, 0.4704], ["Hf", 0.8983, 0.397, 0.6082], ["O", 0.252, 0.2163, 0.7843], ["O", 0.2208, 0.6726, 0.4911], ["O", 0.9274, 0.901, 0.8775], ["O", 0.5784, 0.5645, 0.9788], ["Al", 0.7988, 0.8922, 0.5405], ["O", 0.6623, 0.9731, 0.6362], ["N", 0.7832, 0.927, 0.7215], ["O", 0.3384, 0.9855, 0.7696], ["O", 0.7873, 0.4744, 0.9513], ["O", 0.0535, 0.757, 0.6619], ["N", 0.0506, 0.2837, 0.5967], ["O", 0.9357, 0.4439, 0.8705], ["O", 0.776, 0.751, 0.5063], ["O", 0.6486, 0.8695, 0.859], ["O", 0.6474, 0.117, 0.8686], ["Al", 0.6054, 0.2934, 0.6888], ["O", 0.4536, 0.4324, 0.5911], ["O", 0.6282, 0.4602, 0.679], ["O", 0.1439, 0.7516, 0.5692], ["O", 0.9299, 0.4483, 0.7818], ["O", 0.5537, 0.2205, 0.6414], ["O", 0.284, 0.4705, 0.7712], ["O", 0.4977, 0.7836, 0.9419], ["O", 0.7401, 0.2234, 0.7073], ["Al", 0.2894, 0.9409, 0.6907], ["O", 0.3266, 0.6489, 0.8967], ["Hf", 0.5699, 0.53, 0.5422], ["O", 0.188, 0.18, 0.8777], ["Al", 0.6828, 0.5836, 0.6381], ["Al", 0.3494, 0.5603, 0.592], ["Hf", 0.9015, 0.316, 0.7298], ["O", 0.2363, 0.2794, 0.5077], ["N", 0.3318, 0.9067, 0.9764], ["Al", 0.0106, 0.596, 0.7853], ["Hf", 0.423, 0.7987, 0.7585], ["O", 0.4531, 0.1897, 0.8271], ["N", 0.9833, 0.5594, 0.5121], ["O", 0.6357, 0.1369, 0.9756], ["Hf", 0.2955, 0.5571, 0.8317], ["O", 0.8939, 0.4081, 0.6728], ["O", 0.614, 0.7291, 0.7473], ["O", 0.9765, 0.92, 0.5002], ["N", 0.3934, 0.8575, 0.4738], ["Al", 0.4663, 0.0564, 0.7425], ["N", 0.4547, 0.6677, 0.5611], ["Hf", 0.797, 0.5586, 0.894], ["O", 0.3716, 0.9634, 0.5653], ["O", 0.5034, 0.3893, 0.4935], ["Hf", 0.1259, 0.6246, 0.9033]]}, "definitions": "The barrier for holes is the channel's valence edge less the insulator's, and that for electrons is the insulator's conduction edge less the channel's. By our own rule, the glass's valence edge passes over one filled level for every 20 anions, which in oxides usually puts it 0.2 to 0.7 eV under the highest, and with nitrogen can put it further. Its conduction edge passes over up to as many empty levels that are spread over fewer than ten atoms.", "run_times": ["r²SCAN and HSE06 on the channel's crystal in our DFT code (8 atoms): 26 s on 16 vCPUs (Intel Xeon).", "melt, quench and vibrations of the glass with PET-MAD, 6 runs (114 atoms): 3,104 to 4,281 s each on 4 vCPUs (AMD EPYC).", "r²SCAN relaxation of the glass in our DFT code, 6 runs (114 atoms): 205 to 747 s each on 16 vCPUs (Intel Xeon).", "levels of the glass in our DFT code, once with HSE06 and twice with dielectric-dependent PBE0, 6 runs (114 atoms): 409 to 640 s each on 16 vCPUs (AMD EPYC).", "melt and quench of the insulator on the channel with PET-MAD, 10 runs (227 atoms): 596 to 2,962 s each on 16 vCPUs (AMD EPYC, Intel Xeon).", "r²SCAN relaxation of the stack in our DFT code, 10 runs (227 atoms): 126 to 429 s each on 16 vCPUs (AMD EPYC, Intel Xeon)."]}